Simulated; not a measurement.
{"formula": "RbOH·H2O", "space_group": "Cmc2_1", "property": "dielectric response", "method": {"name": "r²SCAN perturbation theory, at 0 K", "program": "dft"}, "notes": ["Any group that turns in the real crystal, and would add to the static permittivity, is held here in one orientation.", "The indices and the reflectance, at normal incidence, hold well below the gap and above the vibrations, and the polarisability is by Clausius and Mossotti's relation. A single permittivity is a mean over directions, and the single index and the reflectance follow from the mean electronic permittivity. The principal indices are listed lowest first, and the birefringence is their spread.", "Tensors have x along a and y in the plane of a and b, and a Born tensor is that of the atom at its site's listed position, with a row for each direction of the field. An element's sites are numbered in the structure's order.", "The listed frequencies are harmonic, at Γ and transverse, with each degenerate set given once. Stability away from Γ wasn't calculated.", "The static permittivity is for a cell that keeps its shape, so it leaves out any part from a piezoelectric strain.", "The remaining notes are on the crystal's structure and ground state.", "The gap in r²SCAN is typically 20 to 30% too narrow, by our tests."], "caution": "Some of these results are doubtful; see the notes after them.", "structure": {"cell": {"a": 4.225, "b": 10.909, "c": 5.973}, "sites": [["Rb", "4a", 0, 0.1526, 0], ["O", "4a", 0, 0.1592, 0.4905], ["O", "4a", 0, 0.4666, 0.1015], ["H", "4a", 0, 0.4892, 0.2582], ["H", "8b", 0.1914, 0.1088, 0.5355]], "relaxed_in": "r²SCAN", "starting_structure": "a calculated one from the Materials Project"}, "values": {"static_permittivity": 6.41, "electronic_permittivity": 2.31, "ionic_permittivity": 4.1, "refractive_index": 1.52, "principal_refractive_indices": [1.498, 1.508, 1.554], "birefringence": 0.057, "reflectance_below_the_gap": 0.043, "electronic_polarisability_Å3_per_formula_unit": 5.0, "static_permittivity_tensor": [[8.0, 0, 0], [0, 6.1, 0], [0, 0, 5.15]], "electronic_permittivity_tensor": [[2.42, 0, 0], [0, 2.28, 0], [0, 0, 2.24]], "born_charges_e": [{"site": "Rb", "mean": 1.2, "tensor": [[1.2, 0, 0], [0, 1.23, -0.01], [0, 0.02, 1.17]]}, {"site": "O1", "mean": -1.44, "tensor": [[-2.0, 0, 0], [0, -1.2, 0.13], [0, 0.1, -1.12]]}, {"site": "O2", "mean": -1.48, "tensor": [[-1.89, 0, 0], [0, -1.34, -0.05], [0, -0.08, -1.2]]}, {"site": "H1", "mean": 0.32, "tensor": [[0.25, 0, 0], [0, 0.26, 0.05], [0, 0.06, 0.44]]}, {"site": "H2", "mean": 0.7, "tensor": [[1.22, -0.58, 0.33], [-0.52, 0.52, -0.13], [0.28, -0.12, 0.36]]}], "infrared_active_frequencies_cm-1": [59, 67, 96, 115, 126, 143, 160, 161, 184, 280, 322, 348, 649, 681, 696, 967, 1068, 1068, 1090, 1745, 1749, 2630, 2836, 2853, 3679, 3704], "permittivity_that_each_adds": [0.03, 0.0, 0.42, 0.94, 1.06, 0.01, 0.45, 0.03, 0.07, 0.72, 0.0, 0.03, 0.04, 0.0, 0.03, 0.03, 0.01, 0.04, 0.0, 0.0, 0.0, 0.13, 0.03, 0.01, 0.0, 0.0], "other_optical_frequencies_cm-1": [50, 119, 279, 726, 966, 1139, 2631], "highest_polar_longitudinal_frequency_cm-1": 3705}, "ground_state": {"method": "r²SCAN", "program": "dft", "energy_above_hull_meV_per_atom": 0, "magnetic_order": "none"}, "notes_on_the_results": {"notes": ["Of the 4.10 that the ions add to the mean permittivity, 1.06 comes from the vibration at 126 cm⁻¹ (kinetic energy 69% O and 27% Rb), 0.94 from that at 115 cm⁻¹ (66% O and 29% Rb) and 0.72 from that at 280 cm⁻¹ (91% O). The lowest vibration that adds 0.1 or more is at 96 cm⁻¹ (82% O and 12% Rb), and adds 0.42. The polar vibrations' mean frequency, weighted by what each adds and taken over inverse squares, is 138 cm⁻¹.", "The lowest optical vibration's kinetic energy is 80% Rb and 19% O, and the highest one's 94% H.", "A proton lies in a short hydrogen bond, which harmonic vibrations describe poorly."], "on_the_method": {"known_error": "In our tests against measurements, in r²SCAN, electronic permittivities of main-group and closed-shell compounds were typically 4% too high (65 crystals), and static ones under 20 were 4% off (85, mostly measured at room temperature), but no tested crystal was molecular or hydrogen-bonded."}}, "run_times": {"this_property": ["r²SCAN DFPT Γ-point phonons, permittivity and Born charges with their ground state (12 atoms, 80 k-points, further k-points of its own for the field's response): 17 s on 16 vCPUs (AMD EPYC)."]}}